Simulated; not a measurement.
{"formula": "BeI2", "space_group": "Ibam", "property": "infrared spectrum", "method": {"name": "r²SCAN+rVV10, from the harmonic vibrations at Γ and the Born charges, with the response to a field in r²SCAN", "program": "dft", "known_error": "In our tests of r²SCAN on 200 measured infrared and Raman lines of 41 crystals, half of the frequencies were within 1.6% and nine in ten within 7%, soft ones worst, but no intensity was compared with a measurement."}, "notes": ["Only a few kinds of bond are examined in naming a mode's motion, so it may also stretch others.", "The lines are at their harmonic, transverse frequencies. Stability away from Γ wasn't calculated. Intensities are areas, averaged over directions and for a mole of the formula as it's written. A relative one has the largest as 100, and is null where symmetry forbids the line. Brackets give the direction of the field that is absorbed. Only the main shares of the kinetic energy are given.", "The values leave out spin–orbit coupling.", "The remaining notes are on the crystal's structure and ground state.", "A real form can lie above another if it is made at high pressure or temperature. DFT can also misrank two forms, as r²SCAN puts rutile above anatase, and hcp Co above bcc.", "The gap of a halide in r²SCAN+rVV10 is typically 25 to 35% too narrow, by our tests.", "With spin–orbit coupling a gap in r²SCAN+rVV10 is usually too narrow, so it needn't be nearer the real one than the gap without."], "caution": "The crystal's structure or ground state is in some doubt; see the notes after the results.", "structure": {"cell": {"a": 5.985, "b": 11.329, "c": 6.01}, "sites": [["Be", "4a", 0, 0, 0.25], ["I", "8j", 0.224, 0.1186, 0]], "relaxed_in": "r²SCAN+rVV10", "starting_structure": "a measured one from the Crystallography Open Database"}, "values": {"infrared_active_lines": 5, "strongest_line_cm-1": 374, "its_intensity_km_per_mol": 609, "total_intensity_km_per_mol": 998, "highest_polar_longitudinal_frequency_cm-1": 480, "lines": [{"frequency_cm-1": 45, "symmetry": "B1g", "relative_intensity": null, "raman_active": true, "kinetic_energy": "I 100%"}, {"frequency_cm-1": 75, "symmetry": "Ag", "relative_intensity": null, "raman_active": true, "kinetic_energy": "I 100%"}, {"frequency_cm-1": 77, "symmetry": "B3u (∥ a)", "relative_intensity": 0, "raman_active": false, "kinetic_energy": "I 98%"}, {"frequency_cm-1": 78, "symmetry": "B3g", "relative_intensity": null, "raman_active": true, "kinetic_energy": "I 97%"}, {"frequency_cm-1": 80, "symmetry": "B2u (∥ b)", "relative_intensity": 0, "raman_active": false, "kinetic_energy": "I 99%"}, {"frequency_cm-1": 83, "symmetry": "B2g", "relative_intensity": null, "raman_active": true, "kinetic_energy": "I 97%"}, {"frequency_cm-1": 109, "symmetry": "B1g", "relative_intensity": null, "raman_active": true, "kinetic_energy": "I 97%"}, {"frequency_cm-1": 122, "symmetry": "Au", "relative_intensity": null, "raman_active": false, "kinetic_energy": "I 100%"}, {"frequency_cm-1": 143, "symmetry": "Ag", "relative_intensity": null, "raman_active": true, "kinetic_energy": "I 100%"}, {"frequency_cm-1": 347, "symmetry": "B2g", "relative_intensity": null, "raman_active": true, "kinetic_energy": "Be 97%", "motion": "stretches Be–I"}, {"frequency_cm-1": 348, "symmetry": "B3g", "relative_intensity": null, "raman_active": true, "kinetic_energy": "Be 97%", "motion": "stretches Be–I"}, {"frequency_cm-1": 374, "symmetry": "B1u (∥ c)", "relative_intensity": 100, "raman_active": false, "kinetic_energy": "Be 97%", "motion": "stretches Be–I"}, {"frequency_cm-1": 440, "symmetry": "B3u (∥ a)", "relative_intensity": 32, "raman_active": false, "kinetic_energy": "Be 95%", "motion": "stretches Be–I"}, {"frequency_cm-1": 450, "symmetry": "B2u (∥ b)", "relative_intensity": 32, "raman_active": false, "kinetic_energy": "Be 95%", "motion": "stretches Be–I"}, {"frequency_cm-1": 496, "symmetry": "B1g", "relative_intensity": null, "raman_active": true, "kinetic_energy": "Be 97%", "motion": "stretches Be–I"}]}, "ground_state": {"method": "r²SCAN+rVV10", "program": "dft", "energy_above_hull_meV_per_atom": 13, "magnetic_order": "none"}, "notes_on_the_results": {"notes": ["By symmetry, the optical modes are 2Ag + 3B1g + 2B2g + 2B3g, seen in Raman spectra alone; B1u + 2B2u + 2B3u, seen in infrared spectra alone; and Au, seen in neither.", "The Born charges, as means over directions and each element's atoms, are 1.65 for Be and −0.82 for I. A line's dipole needn't follow from the mean Born charges, since their principal values run from 1.30 to 2.33 for Be and from −1.17 to −0.21 for I.", "The remaining notes are on the crystal's structure and ground state.", "The crystal lies 13 meV per atom above another structure of this formula, a measured one (COD 1526855) in space group I4_1/acd."]}, "run_times": {"this_property": ["r²SCAN+rVV10 finite-difference Γ-point phonons with their ground state (6 atoms, 48 k-points): 10 s on 16 vCPUs (AMD EPYC).", "r²SCAN DFPT permittivity and Born charges with their ground state (6 atoms, 48 k-points, further k-points of its own for the field's response): 19 s on 4 vCPUs (AMD EPYC).", "Together these used 3.9 vCPU-minutes."]}}